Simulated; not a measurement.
{"formula": "Hf5VN6", "space_group": "C2/m", "property": "Bader charges", "method": {"name": "r²SCAN, with Bader's analysis of the density", "program": "our DFT code", "known_error": "In our tests on over 100 crystals, our DFT code's and VASP's mean charges of an element differed by 0.01 e in the median, and by about 0.3 e at most, in perchlorates, where our DFT code's match a calculation with all the electrons."}, "notes": ["A Bader charge is not an oxidation state: in a salt it's usually smaller, and in an alloy it also counts how the atoms share the space.", "Our own script averages the atoms' charges, and gives any maximum of the density on a bond between two like atoms of a non-metal or metalloid to those atoms.", "Electrons between the atoms, as in an electride, count as an atom's unless the density has a maximum there.", "The values leave out spin–orbit coupling.", "The remaining notes are on the crystal's structure and ground state.", "r²SCAN can give a metal moments that are too large, or that the real one lacks, and can choose the wrong order."], "values": {"mean_charges_e": {"Hf": 2.09, "V": 1.42, "N": -1.98}, "mean_basin_volumes_Å3": {"Hf": 10.9, "V": 9.3, "N": 12.0}}, "structure": {"cell": {"a": 5.498, "b": 9.536, "c": 5.49, "beta": 109.44}, "sites": [["Hf", "2a", 0, 0, 0], ["Hf", "4g", 0, 0.3386, 0], ["Hf", "4h", 0, 0.1654, 0.5], ["V", "2d", 0, 0.5, 0.5], ["N", "4i", 0.2504, 0, 0.7459], ["N", "8j", 0.2505, 0.1664, 0.2497]], "relaxed_in": "r²SCAN", "starting_structure": "a calculated one from the Alexandria database"}, "ground_state": {"method": "r²SCAN", "program": "our DFT code", "energy_above_hull_meV_per_atom": 35, "magnetic_order": "antiferromagnetic"}, "run_times": {"this_property": ["Our DFT code, r²SCAN single point with Bader charges (48 atoms, 192 k-points, spin-polarised): 5.5 min on 16 vCPUs (AMD EPYC)."]}}